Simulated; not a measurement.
{"property": "charge levels of a point defect", "host": "silicon", "formula": "Si", "space_group": "Fd-3m", "defect": "an interstitial F", "symbol": "F_i", "method": "The defects' values and the gaps are calculated by DFT, and not measured. The main ones are the hybrid HSE06's, with r²SCAN's beside them where those were obtained. The program is the DFT code, a plane-wave PAW code, at 420 eV, with one mean-value k-point in each supercell. In every functional the cell is held at r²SCAN's lattice, and the host's sites and the distances between them are r²SCAN's. At each charge r²SCAN relaxed many starts in the small cell (sites, bonds made or broken, spins and random moves), and the best of those in the main cell. HSE06 then relaxed the best few at the charges that might be stable, with further starts where a carrier might settle on one atom. In the main cell the lowest states' energies add r²SCAN's change from that k-point to a 2×2×2 mesh. Charged cells have Kumagai and Oba's correction (Phys. Rev. B 89, 195205), by our own code, with the static permittivity. Band edges are the perfect crystal's in the same functional, a hybrid's from a coarse mesh plus r²SCAN's change to a fine one, and they aren't shifted to the measured gap. As a check of the size, r²SCAN's lowest structures were relaxed again in the large cell. There is no spin–orbit coupling, dispersion term or vibrational energy. Each run's spin is collinear and fixed. Open shells with no net spin were tried only on dangling bonds in a covalent crystal, or where some moments had turned over by themselves. Holes on separate anions were mostly tried only with parallel spins, so their net spin is undecided.", "known_error": "Against 60 measured levels of pairs, most of them in Si and none a deep one in an oxide, this method's HSE06 missed by 0.09 eV on average and by at most 0.42, so close levels or spins may be in the wrong order, and 14 of the 60 came out metastable or at or beyond a band's edge. Against 18 measured binding energies HSE06 missed by 0.21 eV on average and by at most 0.74, nearly always binding too strongly. Other functionals' values weren't checked against measurements. Levels in wide-gap oxides and nitrides are probably less sure, since they move with the share of exact exchange. The large cell moved about 95% of r²SCAN's levels and bindings by 0.09 eV or less, though it tends to move a layered host's further. Searching 61 defects again, with three times the random moves, found a lower state in HSE06 for 5 of them, by 0.2 to 0.5 eV, and at 7 of 183 stable charges.", "definitions": "Each charge has the lowest sites, shape and spin that were found for it, so a level may join states on unlike sites. Levels are thermodynamic. Stable charges, structures and unlabelled values are HSE06's. A level at or just beyond an edge is of a localised state, and may lie inside the real gap, above all where HSE06's is too narrow. Another functional's values are for the same charges, from its own valence band, and may lie outside its own gap. They're left out where no such state was obtained in it, or its lowest isn't counted. A state isn't counted if a carrier has over 30% of its weight spread on the far half of the atoms, so shallow, hydrogen-like levels are missing, and such a donor or acceptor shows as charged across the gap. Nor is one in which the host breaks down at an extreme charge, by joining its anions with more holes than the parts bring or by further atoms leaving their sites, though most that have a milder charge's shape do count, as do most pairs with v_O at +2. Such states weren't searched in full. A state's energy is its cell's less the perfect cell's, with its electrons exchanged at the valence band's top and no reservoir for its atoms. Its nearest atoms are in Å from its middle. An atom's moment is the spin in its share of the cell, which can be a neighbour's dangling bond's. A small v is a vacancy.", "notes_with_values_in_HSE06_unless_they_name_another_method": [], "band_gap_eV": {"HSE06": 1.14, "r2SCAN": 0.77}, "stable_charges_in_HSE06": [1, -1], "charge_transition_levels": [{"transition": "(+1/-1)", "above_valence_band_eV": {"HSE06": 0.8, "r2SCAN": 0.55, "r2SCAN_in_the_large_cell": 0.56}, "below_conduction_band_in_HSE06_eV": 0.34}], "states": [{"method": "HSE06, with r²SCAN's change to the finer mesh in its energy", "charge": 1, "stable_for_fermi_levels_eV": [0.0, 0.8], "net_spin_μB": 0, "structure": "One F lies between the sites, with 2 Si at 1.74 to 1.75 Å. Of the host's other atoms, these have drawn apart: Si–Si from 2.36 to 3.49 Å.", "energy_eV": {"HSE06": -807.57}, "of_which_Kumagai_Oba_correction_eV": 0.129, "nearest_atoms": ["F 0.00 0.00 0.00", "Si 1.01 -1.00 -1.01", "Si -1.01 1.02 1.01", "Si -0.67 -2.14 -2.15", "Si -2.14 -0.67 2.15", "Si 2.15 -2.14 0.67", "Si -2.14 2.15 -0.67", "Si 2.15 0.68 -2.15", "Si 0.68 2.15 2.14"]}, {"method": "HSE06, with r²SCAN's change to the finer mesh in its energy", "charge": -1, "stable_for_fermi_levels_eV": [0.8, 1.14], "net_spin_μB": 0, "structure": "One F lies between the sites, with 10 Si at 2.31 to 2.76 Å.", "energy_eV": {"HSE06": -805.961}, "of_which_Kumagai_Oba_correction_eV": 0.084, "nearest_atoms": ["F 0.00 0.00 0.00", "Si 1.33 1.34 -1.33", "Si 1.33 -1.34 1.35", "Si -1.35 -1.34 -1.34", "Si -1.36 1.35 1.35", "Si 2.75 0.00 0.01", "Si -0.01 0.00 -2.75", "Si -0.01 2.76 0.01", "Si -0.01 -2.76 0.00", "Si -0.01 0.00 2.76", "Si -2.76 0.00 0.00"]}], "search": {"charges_tried": [-3, -2, -1, 0, 1, 2, 3], "r2SCAN_relaxations_in_the_small_cell": 342, "r2SCAN_relaxations_in_the_main_cell": 15, "HSE06_relaxations": 4}, "host_crystal": {"lattice": "relaxed in r²SCAN", "primitive_cell_Å": ["0.0000 2.7221 -2.7221", "-2.7221 -2.7221 0.0000", "0.0000 2.7221 2.7221"], "atoms_Å": ["Si -2.0415 0.6805 -2.0416", "Si -0.6805 2.0416 2.0416"], "static_permittivity_in_r2SCAN_xx_yy_zz": [11.7, 11.7, 11.7], "supercells": {"small": {"atoms": 64, "nearest_image_Å": 10.9}, "main": {"atoms": 216, "nearest_image_Å": 16.3, "matrix": [[-3, -6, -3], [-3, 0, 3], [-3, 0, -3]], "k_point": [0.23, -0.23, -0.25]}, "large": {"atoms": 512, "nearest_image_Å": 21.8}}}, "run_times": ["search of many r²SCAN relaxations, four at a time, in the small cell, 7 runs (65 atoms): 414 to 952 s each on 16 vCPUs (AMD EPYC).", "r²SCAN relaxation, in the main cell, 16 runs: 70 to 313 s each on 8 vCPUs (AMD EPYC).", "HSE06 band edges, in the primitive cell (2 atoms): 7 s on 32 vCPUs (AMD EPYC).", "r²SCAN band edges, in the primitive cell, 2 runs (2 atoms): 6 to 14 s each on 32 vCPUs (AMD EPYC).", "HSE06 relaxation, in the main cell, 5 runs: 7 to 16 s each on one H100.", "r²SCAN single point, in the main cell on 2×2×2 k-points, 9 runs: 87 to 249 s each on 16 vCPUs (AMD EPYC).", "r²SCAN single point, in the main cell, 4 runs: 61 to 114 s each on 8 vCPUs (AMD EPYC).", "r²SCAN relaxation, in the large cell: 113 s on 32 vCPUs (AMD EPYC).", "r²SCAN relaxation, in the large cell, 3 runs: 8 to 15 s each on one H100."]}